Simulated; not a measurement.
{"formula": "La2ScSb2", "space_group": "P4/mbm", "property": "plasma frequency and Fermi velocity", "method": {"name": "r²SCAN+rVV10", "program": "The DFT code and BoltzTraP2 26.3.1", "known_error": "In our tests on 28 metals, its plasma frequencies missed the measured ones by 13% in the median and were mostly too high, most of all in the magnets Fe and FeSn, at 1.7 and 2.6 times the measured."}, "notes": ["BoltzTraP2 interpolated the bands from 190 irreducible k-points. The sums over the Fermi surface are at 300 K, without spin–orbit coupling. The plasma frequency is Drude's, unscreened. All electrons are taken to have one mean free path λ, which isn't calculated. Correlations that make electrons heavier are left out.", "These are the figures of the magnetic order that is given, and can change much with that order."], "caution": "The crystal's structure or ground state is in some doubt; see the notes after the results.", "structure": {"cell": {"a": 8.184, "c": 4.484}, "sites": [["La", "4g", 0.1532, 0.6532, 0], ["Sc", "2b", 0, 0, 0.5], ["Sb", "4h", 0.3448, 0.8448, 0.5]], "relaxed_in": "r²SCAN+rVV10", "starting_structure": "a calculated one from the Alexandria database"}, "values": {"plasma_frequency_eV": 1.98, "rms_fermi_velocity_1e5_m_per_s": 2.27, "resistivity_times_mean_free_path_1e-16_ohm_m2": 34.5, "lowest_plasma_frequency_eV": 1.73, "highest_plasma_frequency_eV": 2.09, "resistivity_times_mean_free_path_along_best_axis_1e-16_ohm_m2": 32.2, "resistivity_times_mean_free_path_along_worst_axis_1e-16_ohm_m2": 40.3, "spin_polarisation_of_current_percent": 18}, "ground_state": {"method": "r²SCAN+rVV10", "program": "dft", "energy_above_hull_meV_per_atom": 86, "magnetic_order": "ferromagnetic"}, "notes_on_the_results": {"notes": ["The plasma frequency is 2.09 eV in the ab plane and 1.73 along c, with a root mean square of 1.98.", "The resistivity times λ is 32.2 × 10⁻¹⁶ Ω m² in the ab plane and 40.3 along c, with a harmonic mean of 34.5.", "The mean plasma frequency is 1.52 eV for the majority spin and 1.26 eV for the minority spin, which add in squares. In these sums the two spins have 0.73 and 0.14 states per eV and atom, with root-mean-square velocities of 1.90 and 3.65 × 10⁵ m/s. With one relaxation time, the current's spin polarisation is 18%, in favour of the majority spin.", "The remaining notes are on the crystal's structure and ground state.", "DFT often gives a metal weak moments that the real one lacks, so this one's may not be real."]}, "run_times": {"this_property": ["r²SCAN+rVV10 single point with band energies, 5 runs (10 atoms, 432 k-points, spin-polarised): from 36 s (bands at 36 k-points) to 1.7 min (bands at 320 k-points) on 16 vCPUs (Intel Xeon), summing to 4.9 min.", "BoltzTraP2, band interpolation and Boltzmann transport, 3 runs (10 atoms, 14 bands): from 3 s (36 irreducible k-points) to 4 s (190 irreducible k-points) on 4 vCPUs (Intel Xeon), summing to 11 s.", "Together these used 79 vCPU-minutes."]}}